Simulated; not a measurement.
{"formula": "MgZnO2", "space_group": "Pna2_1", "property": "Seebeck coefficient against doping and temperature", "of": {"carriers": "holes"}, "method": {"name": "Boltzmann equation at a constant relaxation time, on HSE06's bands with spin–orbit coupling, as our own script fitted them to its levels and r²SCAN's", "program": "The DFT code and BoltzTraP2 26.3.1", "known_error": "In our only tests with gaps over 1 eV in r²SCAN, on three oxides and TiCoSb, whose gaps reach 2.2 eV, it fell short of all 14 measured coefficients, typically by a third."}, "notes": ["BoltzTraP2 interpolated the bands from 113 k-points that symmetry leaves distinct, and misses further points near the edges by about 2 meV.", "Each mass is that of one parabolic band with as many holes and the same conductivity or Seebeck coefficient.", "The values without an axis are for grains of all orientations side by side.", "While one sign of carrier conducts, the coefficient depends on how the relaxation time changes with energy, and not on its length. The second set of values has scattering in proportion to the density of states, which in doped crystals missed measurements by more, nearly always falling short, and sometimes had the wrong sign.", "Doping only moves the Fermi level in the static crystal's bands, which is crude at 10²¹ per cm³. Phonon drag and polarons are left out, and whether the crystal can be so doped or so heated isn't calculated.", "The remaining notes are on the crystal's structure and ground state.", "The gap in r²SCAN is typically 20 to 30% too narrow, by our tests."], "caution": "Some of these results are doubtful; see the notes after them.", "values": {"net_doping_per_cm3": [1e+18, 1e+19, 1e+20, 1e+21], "seebeck_coefficient_microvolt_per_K": {"300 K": [677, 480, 295, 148], "600 K": [803, 605, 408, 221], "900 K": [855, 656, 458, 264]}, "seebeck_coefficient_with_scattering_by_density_of_states_microvolt_per_K": {"300 K": [546, 349, 166, 75], "600 K": [696, 498, 304, 140], "900 K": [772, 574, 377, 192]}, "seebeck_coefficient_by_axis_microvolt_per_K": {"a": {"300 K": [719, 522, 330, 160], "600 K": [818, 620, 422, 229], "900 K": [860, 661, 463, 266]}, "b": {"300 K": [712, 515, 323, 153], "600 K": [806, 607, 410, 216], "900 K": [850, 652, 453, 257]}, "c": {"300 K": [638, 441, 260, 135], "600 K": [790, 592, 397, 218], "900 K": [854, 655, 458, 266]}}, "conductivity_over_relaxation_time_1e18_per_ohm_m_s": {"300 K": [0.0097, 0.096, 0.91, 7.9], "600 K": [0.0075, 0.075, 0.74, 7.0], "900 K": [0.0062, 0.062, 0.62, 6.0]}, "conductivity_over_relaxation_time_by_axis_1e18_per_ohm_m_s": {"a": {"300 K": [0.0074, 0.074, 0.74, 7.6], "600 K": [0.0071, 0.071, 0.71, 7.0], "900 K": [0.0062, 0.062, 0.62, 6.1]}, "b": {"300 K": [0.007, 0.07, 0.7, 6.9], "600 K": [0.0062, 0.062, 0.62, 6.0], "900 K": [0.0051, 0.051, 0.51, 4.9]}, "c": {"300 K": [0.015, 0.14, 1.3, 9.0], "600 K": [0.0091, 0.091, 0.89, 8.1], "900 K": [0.0074, 0.074, 0.73, 7.0]}}, "fermi_level_below_the_valence_band_top_eV": {"300 K": [-0.13, -0.07, -0.01, 0.07], "600 K": [-0.34, -0.22, -0.1, 0.03], "900 K": [-0.58, -0.4, -0.22, -0.03]}, "conductivity_mass_in_electron_masses": {"300 K": [2.9, 2.9, 3.1, 3.6], "600 K": [3.8, 3.8, 3.8, 4.0], "900 K": [4.5, 4.5, 4.5, 4.7]}, "seebeck_mass_in_electron_masses": {"300 K": [4.1, 4.2, 4.5, 6.0], "600 K": [5.5, 5.5, 5.6, 5.8], "900 K": [5.5, 5.5, 5.5, 5.5]}, "highest_power_factor_over_relaxation_time_1e10_W_per_m_K2_s": {"300 K": 17, "600 K": 34, "900 K": 42}, "doping_at_that_power_factor_per_cm3": {"300 K": 1e+21, "600 K": 1e+21, "900 K": 1e+21}, "seebeck_coefficient_at_that_power_factor_microvolt_per_K": {"300 K": 148, "600 K": 221, "900 K": 264}, "gap_of_these_bands_eV": 3.89}, "structure": {"cell": {"a": 5.644, "b": 6.494, "c": 5.154}, "sites": [["Mg", "4a", 0.0863, 0.1249, 0], ["Zn", "4a", 0.0825, 0.6251, -0.0002], ["O", "4a", 0.083, 0.1232, 0.6164], ["O", "4a", 0.0825, 0.6267, 0.6142]], "relaxed_in": "r²SCAN", "starting_structure": "a calculated one from the Alexandria database"}, "ground_state": {"method": "r²SCAN", "program": "dft", "energy_above_hull_meV_per_atom": 52, "magnetic_order": "none"}, "notes_on_the_results": {"notes": ["The bands are r²SCAN's, corrected by a fit to HSE06's own levels at 40 k-points. Near the edges the fit misses a point that is left out of it by about 4 meV, on average.", "The bands have a gap of 3.89 eV, against a gap of 2.71 eV in r²SCAN with spin–orbit coupling.", "Within 0.3 eV of their top, the valence bands have maxima at Γ (one valley), at Γ (one valley, shared by 2 bands, 0.04 eV lower), at the zone-boundary point k = (0, 0.5, 0) (one valley, shared by 2 bands, 0.26 eV lower), at the zone-boundary point k = (0.5, 0, 0) (one valley, in one spin–orbit branch, 0.27 eV lower) and further off at other points. Here k is in the reciprocal axes of the conventional cell. Valleys with a barrier of under 15 meV between them count as one. Where the coupling parts the spins, a valley that is named for a point may lie beside it.", "The highest power factor is sought among the dopings of 10¹⁷ to 10²¹ per cm³ that give the coefficient the carriers' own sign, and leave the Fermi level within 0.5 eV of the gap. At 300, 600 and 900 K it is still rising at one of those limits."]}, "run_times": {"this_property": ["r²SCAN+SOC single point with band energies, 5 runs (16 atoms, 48 k-points): from 11 s (bands at 3 k-points) to 27 s (bands at 56 k-points) on 16 vCPUs (AMD EPYC), summing to 93 s.", "Gaussian-process model of a hybrid's correction to the bands, 3 runs: 1 to 2 s each on 4 vCPUs (AMD EPYC), summing to 5 s.", "HSE06+SOC single point with band energies, 2 runs (16 atoms, 24 k-points, light settings): 2.8 min (bands at 12 k-points) and 3.4 min (bands at 18 k-points) on 16 vCPUs (AMD EPYC).", "BoltzTraP2, band interpolation and Boltzmann transport (16 atoms, 26 bands, 113 irreducible k-points): 9 s on 4 vCPUs (AMD EPYC).", "BoltzTraP2, band interpolation and search for valleys (16 atoms, 26 bands, 113 irreducible k-points): 3 s on 4 vCPUs (AMD EPYC).", "Together these used 2.1 vCPU-hours."]}}